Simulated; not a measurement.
{"formula": "NaAgZnF4", "space_group": "Imma", "property": "effective masses", "method": {"name": "r²SCAN without spin–orbit coupling or phonons, as the bare bands' conductivity masses, averaged over each edge's carriers at 300 K", "program": "The DFT code and BoltzTraP2 26.3.1", "known_error": "We have no test on bands as narrow as its holes', whose masses depend strongly on the functional, and whose real carriers often hop as small polarons, while in our tests the electrons' masses of 12 semiconductors were 8% off HSE06's."}, "notes": ["A carrier's mass is the harmonic mean over directions.", "The distance to the next band is the least at one k-point, among the states within 0.1 eV of the edge.", "Coordinates of k are in the reciprocal axes of the conventional cell.", "The remaining notes are on the crystal's structure and ground state.", "r²SCAN puts Cu's and Ag's filled d levels too high, so such a compound's gap is typically 1 to 2 eV too narrow, and can close."], "values": {"electron_mass_mₑ": 0.56, "electron_masses_by_direction_mₑ": {"along b": 0.52, "along c": 0.55, "along a": 0.6}, "electron_density_of_states_mass_mₑ": 0.55, "effective_density_of_conduction_states_at_300_K_per_cm3": 1e+19, "conduction_bottom_at": "Γ", "distance_to_the_next_conduction_band_eV": 4.06, "hole_mass_mₑ": 6.6, "hole_masses_by_direction_mₑ": {"along c": 4.2, "along a": 5.2, "along b": 38}, "hole_density_of_states_mass_mₑ": 12, "effective_density_of_valence_states_at_300_K_per_cm3": 1e+21, "valence_top_at": "zone-boundary point k = (0, 0.5, 0.5)", "distance_to_the_next_valence_band_eV": 0.0}, "structure": {"cell": {"a": 6.292, "b": 6.698, "c": 9.392}, "sites": [["Na", "4a", 0, 0, 0], ["Ag", "4e", 0, 0.25, 0.6296], ["Zn", "4c", 0.25, 0.25, 0.25], ["F", "8h", 0, 0.0468, 0.244], ["F", "8i", 0.2338, 0.25, 0.0404]], "relaxed_in": "r²SCAN", "starting_structure": "a calculated one from the Alexandria database"}, "ground_state": {"method": "r²SCAN", "program": "dft", "energy_above_hull_meV_per_atom": 48, "magnetic_order": "none"}, "run_times": {"this_property": ["r²SCAN single point with band energies (14 atoms, 48 k-points, bands at 54 k-points): 34 s on 4 vCPUs (Intel Xeon).", "r²SCAN single point with band energies, 4 runs (14 atoms, 48 k-points): from 9 s (bands at 108 k-points) to 37 s (bands at 320 k-points) on 16 vCPUs (Intel Xeon), summing to 79 s.", "BoltzTraP2, band interpolation and Boltzmann transport (14 atoms, 7 bands, 412 irreducible k-points): 5 s on 4 vCPUs (AMD EPYC).", "Together these used 24 vCPU-minutes."]}}